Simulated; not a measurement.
{"formula": "Bi2O3", "space_group": "P2_1/c", "property": "spin–orbit splittings at the band edges", "method": {"name": "r²SCAN with spin–orbit coupling", "program": "dft", "known_error": "In our tests on 11 semiconductors with no atom heavier than tellurium, r²SCAN's split-off energies were typically 5% under the measured ones (in Carrier and Wei, arXiv:cond-mat/0403409), while its gaps are usually too narrow, and its spin splittings have had only one test against measurement (Sakano et al., arXiv:1205.3005)."}, "notes": ["The bands, and so the gap, were made self-consistent with spin–orbit coupling, with no atom moved.", "The crystal has an inversion, which with time reversal keeps every level twofold, so no band's spins are split.", "Coordinates of k are in the reciprocal axes of the conventional cell.", "The remaining notes are on the crystal's structure and ground state.", "With spin–orbit coupling a gap in r²SCAN is usually too narrow, so it needn't be nearer the real one than the gap without."], "structure": {"cell": {"a": 5.87, "b": 8.222, "c": 7.514, "beta": 112.94}, "sites": [["Bi", "4e", 0.0239, 0.1821, 0.3623], ["Bi", "4e", 0.4589, 0.5419, 0.723], ["O", "4e", 0.232, 0.5288, 0.9911], ["O", "4e", 0.2652, 0.5478, 0.3731], ["O", "4e", 0.277, 0.1963, 0.2084]], "relaxed_in": "r²SCAN", "starting_structure": "a measured one from the Crystallography Open Database"}, "values": {"r²SCAN_gap_without_the_coupling_eV": 2.76, "r²SCAN_gap_with_the_coupling_eV": 2.48, "valence_top_at": "near k = (0.15, 0, −0.52)", "conduction_bottom_at": "near k = (0.3, 0, 0.22)", "valence_spin_splitting_meV": 0, "valence_spin_splitting_coefficient_α_eV_Å": 0, "conduction_spin_splitting_meV": 0, "conduction_spin_splitting_coefficient_α_eV_Å": 0}, "measured": ["Measured: band gap 2.85 eV (α, monoclinic).", "Measured: band gap 2.8 eV (approximate)."], "ground_state": {"method": "r²SCAN", "program": "dft", "energy_above_hull_meV_per_atom": 0, "magnetic_order": "none"}, "notes_on_the_results": {"notes": ["Without the coupling, neither edge is a threefold level that lies clear of the other bands, so no split-off energy is given.", "The remaining notes are on the crystal's structure and ground state.", "Without spin–orbit coupling, a wide gap in r²SCAN of an oxide of Bi is typically within about 10% of the measured edge of absorption."]}, "run_times": {"this_property": ["r²SCAN+SOC single point with band energies (20 atoms, 36 k-points, with a search for the band edges): 16 min on 16 vCPUs (Intel Xeon)."]}}